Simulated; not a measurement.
{"formula": "Ti3B4", "space_group": "Immm", "property": "Seebeck coefficient against doping and temperature", "of": {"carriers": "holes"}, "method": {"name": "Boltzmann equation at a constant relaxation time, on r²SCAN's bands with spin–orbit coupling", "program": "The DFT code and BoltzTraP2 26.3.1", "known_error": "In our tests on six undoped semimetals at 300 K, it had the wrong sign in four, and missed the measured coefficients by 9 to 177 μV/K. In later tests with the DFT code on ScAs and WSi₂, whose bands overlap by over 1 eV, it had the right signs, and missed their small coefficients by up to 7 μV/K. Our only test on a doped crystal whose bands overlap by over 0.1 eV in r²SCAN was Cu₃SbSe₄, which is really a semiconductor, and there it missed measured coefficients by up to 340 μV/K."}, "notes": ["Each mass is that of one parabolic band with as many holes and the same conductivity or Seebeck coefficient. Those are of the holes alone, and count the undoped crystal's own among them.", "The values without an axis are for grains of all orientations side by side.", "While one sign of carrier conducts, the coefficient depends on how the relaxation time changes with energy, and not on its length. The second set of values has scattering in proportion to the density of states, which in doped crystals missed measurements by more, nearly always falling short, and sometimes had the wrong sign. Among undoped semimetals it had the measured sign in CoSi, NbP, NbAs, TaAs and ScAs, but on r²SCAN's bands not in Fe₂VAl.", "Doping only moves the Fermi level in the static crystal's bands, which is crude at 10²¹ per cm³. Phonon drag and polarons are left out, and whether the crystal can be so doped or so heated isn't calculated."], "caution": "Some of these results are doubtful; see the notes after them.", "values": {"seebeck_coefficient_microvolt_per_K": null}, "structure": {"cell": {"a": 3.033, "b": 3.256, "c": 13.721}, "sites": [["Ti", "2a", 0, 0, 0], ["Ti", "4j", 0.5, 0, 0.1852], ["B", "4i", 0, 0, 0.4357], ["B", "4j", 0.5, 0, 0.3683]], "relaxed_in": "r²SCAN", "starting_structure": "a calculated one from the Materials Project"}, "ground_state": {"method": "r²SCAN", "program": "dft", "energy_above_hull_meV_per_atom": 0, "magnetic_order": "none"}, "notes_on_the_results": {"notes": ["The interpolation misses further points by about 12 meV, which is more than our check allows. So the figures are only a guide, and aren't counted as this crystal's values.", "The undoped crystal's own electrons and holes change the coefficient by 10 μV/K or more up to 10²¹ per cm³ at 300 K, up to 10²¹ at 600 K and up to 10²¹ at 900 K, and the second set's often at heavier doping and lower temperature too. Those values, of which some even have their sign reversed, hang on the overlap, and on giving electrons and holes the same relaxation time. r²SCAN can close a real gap. HSE06 gives these bands no gap.", "The bands have an overlap of 1.66 eV, against an overlap of 1.69 eV without spin–orbit coupling. A narrow gap or an overlap can change much with the method, and these results with it.", "Within 0.3 eV of their top, the valence bands have maxima at a point near k = (0, 0.25, 0) (2 valleys), at a point near k = (0.13, 0.15, 1) (4 valleys, 0.15 eV lower) and at a point near k = (0.17, 0, 0.62) (4 valleys, 0.26 eV lower). Here k is in the reciprocal axes of the conventional cell. Valleys with a barrier of under 15 meV between them count as one.", "BoltzTraP2 interpolated the bands from 630 k-points that symmetry leaves distinct, and misses further points in and around the overlap by about 12 meV.", "If the real crystal has a gap, even HSE06 may leave it too narrow or closed, since the structure was relaxed without one, which can move the bonds that set it.", "The undoped values hang on the overlap, and the coefficient above all on the assumption that electrons and holes have the same relaxation time.", "The highest power factor is sought among the dopings of 10¹⁷ to 10²¹ per cm³ that give the coefficient the carriers' own sign, and leave the Fermi level within 0.5 eV of the overlap. At 300 K it is still rising at one of those limits. At 600 and 900 K there is no such doping. At 300 K its coefficient is under 100 μV/K in size, so the carriers' own conduction of heat would leave a poor thermoelectric."]}, "run_times": {"this_property": ["r²SCAN+SOC single point with band energies, 3 runs (7 atoms, 720 k-points): from 10 s (bands at 110 k-points) to 13 s (bands at 265 k-points) on 16 vCPUs (AMD EPYC), summing to 35 s.", "BoltzTraP2, band interpolation and Boltzmann transport (7 atoms, 10 bands, 630 irreducible k-points): 11 s on 4 vCPUs (Intel Xeon).", "BoltzTraP2, band interpolation and search for valleys (7 atoms, 10 bands, 630 irreducible k-points): 7 s on 4 vCPUs (Intel Xeon).", "Together these used 11 vCPU-minutes."]}}